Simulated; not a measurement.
{"step": "Si2H6* + F* → SiH3SiH2* + HF*", "face": "Mo(111)", "about": "Part of a network of reactions for the thermal atomic layer deposition of Mo on itself. The slab was cut from the crystal at rev-vdW-DF2's lattice (a = 3.149 Å), and is 9.7 Å thick, with its lowest 50% of atoms held. In rev-vdW-DF2 its surface energy is 8% above that of the lowest face that was tried, (110). In rev-vdW-DF2's tests of this slab with Cl, CO and an adatom, a finer k-mesh than the energies' moved an energy of adsorption by up to 0.03 eV (1.5%), a wider cell (where the site was the same) by 0.010 eV (0.6%), and more held layers by 0.06 eV (3.7%), where the percentages are of those energies' mean size.", "method": "Plane-wave PAW DFT in our DFT code. rev-vdW-DF2 made the structures and vibrations, from starts that learned potentials proposed, and r²SCAN+rVV10, optB88-vdW and RPBE are single points on those structures. optB88-vdW is close kin to rev-vdW-DF2, so their agreement shows little, and RPBE has no dispersion, so it binds large fragments too weakly. A star marks what is adsorbed. Each fragment is alone in its cell on a clean face, where a film that grows is crowded and rough. Energies are electronic, with no zero-point energy unless they say so. The slab is Mo84, with its lowest 42 atoms held, in a cell of 1.20 nm² by 27.5 Å, with a dipole correction. Its k-mesh is 2×2 shifted for structures and 3×3 shifted for energies, which are extrapolated from a Gaussian smearing of 0.2 eV. Each energy had a search for lower electronic states. rev-vdW-DF2's also tested for a magnet, and the other methods have spin only where it found one. Wavenumbers are with the slab held still, so by the reduced mass the stretch of a bond to one of its atoms is too low, by up to about half where that atom is much the lighter. Reactants and products are each at their lowest found, and apart, from runs that aren't among those timed here. For a metal complex that any cycle doses, a whole silane, H2, O2, O3 and N2O, that is only among the forms in which it lands from the gas. Atoms count as bonded within 1.22 times the sum of their covalent radii plus 0.1 Å, and hollows of different stacking aren't told apart.", "search": "The learned potential PET-MAD began 36 scans and 80 guesses with the bonds half made, and refined the lowest. Another learned potential climbed from 32 copies of the lowest tops. DFT tried 1 of the lowest paths, and a lower one may exist. Moves between sites and conformers are taken to be faster than the step. One calculator jumped between all these structures, which is the likely cause of any warning on its trajectory's energy.", "known_errors": ["Against 15 barriers of small molecules on Ru, Rh, Ir and NiAl, derived from measurements (three are those of functionals that match molecular beams, one of them RPBE), the mean absolute error was 0.41 eV (46% of the mean size) in rev-vdW-DF2, 0.50 (55%) in r²SCAN+rVV10, 0.35 (39%) in optB88-vdW and 0.16 (18%) in RPBE. On average rev-vdW-DF2 put the 7 from the gas 0.56 eV (77%) too low, the 5 splittings on the surface 0.29 eV (31%) too low and the 3 recombinations 0.28 eV (22%) too high. In rev-vdW-DF2, 29 differences between them of over 0.2 eV (0.87 on average) were 58% off, and 86% had the right sign. So rev-vdW-DF2 missed our pass mark (0.2 eV and 25%, with differences under 50% off and 85% right in sign). RPBE met it. Trends between faces are barely tested. No measured case had a halogen, a precursor or a large ligand, or was on Mo or a silicide.", "A random 162 steps were searched again on PET-MAD alone, about three times as hard and from another seed. In rev-vdW-DF2 its top was over 0.1 eV lower (about 14% of a typical barrier) in 24, and that much higher in 11. Only 10 of the lower ones were converged saddles that lead to the products, and those were at most 0.5 eV lower.", "As a test of the program alone, VASP made r²SCAN+rVV10 single points on the same structures for 1099 steps of smaller fragments without spin. Its barriers differed from our DFT code's by a mean 0.004 eV (0.6% of their mean size), and by at most 0.03."], "outcome": "On the lowest proposed path DFT couldn't converge this step's saddle, so the barrier is only an estimate, which may be too high or too low. The top is no stationary point: DFT relaxed it with its reacting coordinates held where PET-MAD's path was highest, and with springs on any other bond within the adsorbate that was about to part. ", "reaction_energy_eV": {"rev-vdW-DF2": -0.06, "r²SCAN+rVV10": -0.2, "optB88-vdW": 0.15, "RPBE": -0.07, "range": "0.35 eV, 292% of their mean size (0.35 eV without RPBE)", "signs": "differ"}, "in_rev-vdW-DF2": {"apart": {"Si2H6*": "Si to 3 Mo; H to 1 Mo (×4); Si to 1 Mo", "F*": "F to 1 Mo", "HF*": "F to 1 Mo", "SiH3SiH2*": "Si to 7 Mo; H to 1 Mo (×3); Si to 1 Mo"}, "at_the_top": {"bonds_to_the_slab_Å": {"Si1–Mo(s)": [2.62, 2.7, 2.81], "H2–Mo(s)": [1.83], "H3–Mo(s)": [1.84], "Si5–Mo(s)": [2.61, 3.13], "H6–Mo(s)": [2.0], "H7–Mo(s)": [2.01], "F9–Mo(s)": [2.11, 2.17]}, "own_bonds_Å": {"Si1–H2": 1.77, "Si1–H3": 1.77, "Si1–H4": 1.5, "Si1–Si5": 2.4, "Si5–H6": 1.59, "Si5–H7": 1.59, "Si5–H8": 1.51}, "bader_charge_e": -1.52, "bader_charges_e": {"Si1": 1.2, "H2": -0.52, "H3": -0.52, "H4": -0.61, "Si5": 1.5, "H6": -0.62, "H7": -0.61, "H8": -0.62, "F9": -0.72}, "work_function_eV": {"clean": 4.27, "with_it": 4.43}, "d_band_centre_of_the_bonded_atoms_when_clean_eV": -0.13, "largest_move_of_a_slab_atom_Å": 0.13, "wavenumbers_cm-1": "43i 93 112 149 178 206 246 298 330 366 391 417 470 509 564 721 740 917 987 1061 1110 1416 1551 1560 1591 2059 2093"}}, "notes": ["Past the top further bonds part, to give SiH3* + SiH2* + HF*, so the path doesn't end at the equation's products, and any backward rate follows only from detailed balance.", "In r²SCAN+rVV10 the top lies below the reactants or the products, so the barrier is only the rise to the higher of those."], "run_times": ["a search for a fragment's poses with the learned potential PET-MAD (92 atoms): 418 s on 16 vCPUs (AMD EPYC).", "a search for a step's saddles with the learned potential PET-MAD (93 atoms): 2,858 s on 16 vCPUs (Intel Xeon).", "rev-vdW-DF2 search for a saddle and its ends in our DFT code, with the learned potential PET-MAD choosing the steps (93 atoms): 13,401 s on 16 vCPUs (Intel Xeon).", "rev-vdW-DF2 relaxation of a slab in our DFT code (84 atoms): 71 s on 16 vCPUs (Intel Xeon).", "rev-vdW-DF2 single point on a slab in our DFT code, with a search for lower electronic states, 3 runs (84 to 93 atoms): 73 to 1,086 s each on 16 vCPUs (AMD EPYC, Intel Xeon).", "r²SCAN+rVV10 single point on a slab in our DFT code, with a search for lower electronic states, 2 runs (84 to 93 atoms): 220 to 357 s each on 16 vCPUs (AMD EPYC).", "optB88-vdW single point on a slab in our DFT code, with a search for lower electronic states, 2 runs (84 to 93 atoms): 70 to 136 s each on 16 vCPUs (AMD EPYC).", "RPBE single point on a slab in our DFT code, with a search for lower electronic states, 2 runs (84 to 93 atoms): 76 to 80 s each on 16 vCPUs (AMD EPYC).", "searches for saddles and their ends with a learned potential, and not DFT (93 atoms): 26 s on one shared H100.", "rev-vdW-DF2 force constants of an adsorbate by finite differences in our DFT code, 2 runs (93 atoms): 841 to 1,477 s each on 16 vCPUs (Intel Xeon)."]}